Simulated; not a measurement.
{"formula": "CuAgGa", "space_group": "P4/nmm", "property": "optical response and colour of a metal", "method": {"name": "r²SCAN", "program": "dft", "known_error": "In our tests on 21 metals, its reflectance near 633 nm missed the measured one by 4 percentage points in the median, but by 19 to 28 in copper, TiN and AuAl₂, and in an earlier test by 38 in VN."}, "notes": ["The spectrum is that of independent particles, without local fields or spin–orbit coupling. The free electrons' damping isn't calculated, but taken as 0.1 eV. The transitions between bands are smeared by 0.1 eV, and their lifetimes, which would smooth peaks and dips, are left out.", "A reflectance is a flat surface's at normal incidence, and the colour is that of its mirror reflection in daylight. They and ε are means over polarisations. The film is free-standing and has that mean ε, and the sunlight is AM1.5G. The sphere is far smaller than the wavelength, and a value for a range is a mean over photon energy.", "r²SCAN puts the filled d bands of Cu and Ag too high, so any transitions from them begin too low, in a true metal by some tenths of an eV.", "The lowest plasmon is taken as the first energy at which ε₁ rises through zero with an ε₂ under 2, or under 5 if that zero is sharp. The strongest peak of energy loss can lie far higher. Over 8 eV ε₁ often grazes zero, so the plasmon can be many eV wide, and another zero could have counted. Its energy hasn't been tested against measurement."], "structure": {"origin_choice": 2, "cell": {"a": 2.98, "c": 9.923}, "sites": [["Cu", "2c", 0.25, 0.25, 0.0684], ["Ag", "2c", 0.25, 0.25, 0.3975], ["Ga", "2c", 0.25, 0.25, 0.7886]], "relaxed_in": "r²SCAN", "starting_structure": "a calculated one from the Alexandria database"}, "values": {"unscreened_plasma_energy_of_free_electrons_eV": 8.04, "least_unscreened_plasma_energy_over_polarisations_eV": 7.46, "polarisation_of_plasmon_and_onset": "across c", "lowest_plasmon_eV": 12.09, "interband_onset_eV": null, "reflectance_percent": {"450 nm": 64, "550 nm": 68, "633 nm": 68, "650 nm": 69}, "permittivity_at_633_nm": {"ε1": -13, "ε2": 18}, "interband_ε2": {"0.5 eV": 50, "0.75 eV": 16, "1 eV": 17, "1.25 eV": 17, "1.5 eV": 16, "2 eV": 17, "3 eV": 9.9, "5 eV": 5.2}, "plasmonic_quality_−ε1/ε2_at_633_nm": 0.7, "colour_CIELAB": {"L*": 86, "a*": 0, "b*": 3, "C*": 3}, "sunlight_absorbed_by_an_opaque_piece_percent": 24, "daylight_through_a_10_nm_film_percent": 24, "width_of_hyperbolic_range_eV": 0.0, "absorption_of_a_small_sphere_in_water_um2_per_um3": {"400 to 700 nm": 16, "700 to 1350 nm": 3.4}, "mean_interband_ε2_from_800_to_2500_nm": 19}, "ground_state": {"method": "r²SCAN", "program": "dft", "energy_above_hull_meV_per_atom": 68, "magnetic_order": "none"}, "notes_on_the_results": {"notes": ["The free electrons' plasma energy is 8.04 eV (8.3 across c and 7.5 along c). The plasmon is given for light polarised across c, where the crystal conducts best. With the transitions between bands, the lowest plasmon lies at 12.09 eV, where that polarisation's ε₁ rises through zero and ε₂, with the free electrons' part, is 1.2.", "For light polarised across c, the ε₂ of the transitions between bands is already over 1 at 0.3 eV, the lowest energy that is looked at, so no onset is given. A clear window, in which it stays under 1 just above the plasmon, is looked for only where the plasmon lies under 5 eV.", "At 633 nm, depending on the polarisation, it reflects 67% across c and 72% along c, a contrast of 5 points.", "The absorption of a small sphere of it in water has no strong, clear peak between 0.5 and 5 eV, but rises to 98 μm² per μm³ by 5 eV. The sphere's plasmon needs ε₁ near −3.5 and a small ε₂."]}, "run_times": {"this_property": ["r²SCAN single point with independent-particle optics (6 atoms, 600 k-points, 300-point k-mesh for the optics, 80 bands, k·p interpolation between the k-points): 54 s on 4 vCPUs (Intel Xeon)."]}}